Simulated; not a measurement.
{"material": "CoGa₃ on AlAs(001)", "family": "metallic compounds on III–V and II–VI semiconductors", "design": {"semiconductor": "AlAs", "face": "(001)", "contact": "CoGa3"}, "name": "CoGa₃ on AlAs(001)", "semiconductor": "AlAs", "semiconductor_face": "(001)", "contact": "CoGa3", "contact_structure": "relaxed from COD 1536084", "contact_space_group": "P4_2/mnm", "spin": "none, so any magnetic order is left out", "terminating_element": null, "segregated_element": null, "method": "Periodic cells of alternating semiconductor and contact, each with two interfaces and its own orientation of the contact, which takes the strain. The learned potential PET-MAD chose each cell's endings and arrangement. Our DFT code then relaxed all but the semiconductor's middle in r²SCAN (PAW, 480 eV). A barrier joins r²SCAN's Fermi level to the bulk's HSE06 band edges through the electrostatic potential in that middle, with spin–orbit coupling in the valence edge. It and the interface energy are means of the cell's two interfaces. The interface energy is against the bulk semiconductor and the strained contact, whose strain energy is the learned potential's, at the chemical potentials given, which are in the middle of any range that is left free, and against the pure element for any added atoms. That with no reservoir has each cell at the potentials that favour it least, of those that the two crystals allow. A relaxation has settled once its forces are under 0.12 eV/Å and the next step promises under 0.03 eV, or once they are under 0.35 eV/Å and two steps have gained under 0.03 eV.", "check_against_measurements": {"summary": "This method failed its comparison with measurements on such contacts. Against 47 published barriers of cleanly laid contacts on III–V crystals, nearly all pure metals and two on an antimony-covered face, it was 0.30 eV off (root mean square), and 0.19 eV too low on average. The difference between two contacts on one crystal was 0.22 eV off, which is worse than the 0.17 eV of predicting none, though the difference between two semiconductors under one metal did beat that. These compounds, the ordered alloys and interface energies are unchecked. So these values are this method's, and aren't known to be a real contact's.", "properties": {}}, "notes": ["arsenic's chemical potential is against its layers as r²SCAN relaxed them, which lie much further apart than in grey arsenic", "every interface is clean and at 0 K; the search lets the outer 3 to 4 Å of each crystal mix, which for a reactive metal can take up most or all of the contact, as that may be only 11 Å thick", "the search is short and can miss the lowest arrangement, and the barriers have no image lowering or band bending", "the k-mesh is shifted to leave out the zone's centre, so states at a band's very edge aren't sampled; a negative barrier means that the Fermi level lies in the band, and its size is rough", "VASP supplied the band edges' small steps from the k-mesh to the true extrema, and the spin–orbit shift"], "electron_barrier_eV": 0.77, "hole_barrier_eV": 1.22, "hse06_band_gap_eV": 1.99, "interface_energy_J_per_m2": 1.0, "interface_energy_with_no_reservoir_J_per_m2": 1.1, "values_are": "means over the cells", "cells_without_a_result": 0, "barrier_standard_error_eV": 0.1, "barrier_standard_error_is": "from the 0.14 eV by which such a contact's cells usually scatter", "chemical_potentials_against_the_elements_eV": {"Al": -0.63, "As": -0.63, "Co": -0.39, "Ga": -0.13}, "cells": [{"contact_face": "(001)", "contact_strains_percent": [2.7, 2.7], "area_angstrom2": 80.6, "formula": "Al39As40Co24Ga69", "electron_barrier_eV": 0.74, "hole_barrier_eV": 1.25, "interface_energy_J_per_m2": 0.93, "k_mesh": [4, 4, 1], "largest_force_eV_per_angstrom": 0.053, "relaxation_settled": true, "thickest_mixed_layer_angstrom": 0.0, "contact_atoms": 93, "contact_atoms_over_3.6_angstrom_from_the_semiconductors": 72, "structure_from_the_learned_potential": {"lattice_angstrom": [[4.014, 8.028, 0.0], [-8.028, 4.014, 0.0], [4.055, 0.084, 41.069]], "species": ["Ga", "Ga", "Ga", "Ga", "Ga", "Ga", "Ga", "Ga", "Co", "Co", "Ga", "Ga", "Co", "Co", "Ga", "Ga", "Ga", "Ga", "Ga", "Ga", "Ga", "As", "As", "As", "As", "As", "Al", "Al", "Al", "Al", "Al", "As", "As", "As", "As", "As", "Al", "Al", "Al", "Al", "Al", "As", "As", "As", "As", "As", "Al", "Al", "Al", "Al", "Al", "As", "As", "As", "As", "As", "Al", "Al", "Al", "Al", "Al", "As", "As", "As", "As", "As", "Al", "Al", "Al", "Al", "Al", "As", "As", "As", "As", "As", "Al", "Al", "Al", "Al", "Al", "As", "As", "As", "As", "As", "Al", "Al", "Al", "Al", "Al", "As", "As", "As", "As", "As", "Al", "Al", "Al", "Al", "Ga", "Ga", "Co", "Co", "Ga", "Ga", "Co", "Co", "Ga", "Ga", "Ga", "Ga", "Ga", "Ga", "Ga", "Ga", "Ga", "Co", "Co", "Ga", "Co", "Ga", "Co", "Ga", "Ga", "Ga", "Ga", "Ga", "Ga", "Ga", "Ga", "Ga", "Ga", "Ga", "Ga", "Ga", "Co", "Co", "Co", "Co", "Ga", "Ga", "Ga", "Ga", "Ga", "Ga", "Ga", "Ga", "Ga", "Ga", "Ga", "Ga", "Co", "Co", "Co", "Co", "Ga", "Ga", "Ga", "Ga", "Ga", "Ga", "Ga", "Ga", "Ga", "Ga", "Ga", "Ga", "Co", "Co", "Co", "Co"], "cartesian_positions_angstrom": [[-6.371, 5.63, -15.913], [-0.263, 7.55, -15.911], [-3.838, 4.338, -15.908], [2.157, 6.29, -15.757], [-3.727, 7.79, -15.745], [-0.346, 4.046, -15.732], [-1.635, 1.61, -15.562], [-2.461, 10.319, -15.499], [-2.247, 3.621, -14.391], [-1.822, 8.276, -14.386], [-2.028, 5.945, -14.332], [0.007, 9.922, -14.24], [-4.338, 9.519, -14.155], [0.269, 2.214, -14.039], [-6.059, 7.937, -13.973], [3.566, 7.838, -13.87], [-6.051, 4.823, -13.308], [-0.678, 4.024, -12.662], [-3.755, 4.035, -12.613], [-3.402, 7.973, -12.611], [-0.572, 7.986, -12.489], [-4.059, 10.177, -11.623], [0.022, 1.943, -11.506], [-0.008, 5.963, -11.314], [-3.959, 6.067, -11.216], [0.004, 10.02, -11.202], [2.085, 5.987, -10.028], [-2.118, 10.089, -10.014], [-6.071, 6.083, -9.956], [-1.938, 1.929, -9.953], [-1.957, 6.01, -9.8], [-6.059, 4.047, -8.562], [2.029, 7.966, -8.547], [2.013, 4.043, -8.527], [-2.033, 8.09, -8.524], [-1.98, 3.946, -8.506], [-4.031, 3.996, -7.126], [0.002, 8.046, -7.124], [4.012, 8.024, -7.092], [-4.018, 8.024, -7.083], [0.014, 4.023, -7.079], [0.0, 10.035, -5.688], [-4.015, 6.002, -5.694], [-4.013, 10.034, -5.676], [0.003, 2.004, -5.679], [-0.003, 6.041, -5.69], [2.007, 6.021, -4.257], [-2.007, 2.007, -4.257], [-2.007, 6.021, -4.257], [-2.007, 10.034, -4.257], [-6.021, 6.021, -4.257], [2.007, 8.028, -2.838], [-2.007, 4.014, -2.838], [-2.007, 8.028, -2.838], [-6.021, 4.014, -2.838], [2.007, 4.014, -2.838], [-4.014, 8.028, -1.419], [4.014, 8.028, -1.419], [0.0, 4.014, -1.419], [0.0, 8.028, -1.419], [-4.014, 4.014, -1.419], [-4.014, 10.034, 0.0], [0.0, 2.007, 0.0], [0.0, 6.021, 0.0], [-4.014, 2.007, 0.0], [-4.014, 6.021, 0.0], [-2.007, 6.021, 1.419], [-2.007, 10.034, 1.419], [-6.021, 6.021, 1.419], [2.007, 6.021, 1.419], [-2.007, 2.007, 1.419], [-2.007, 8.028, 2.838], [-6.021, 4.014, 2.838], [2.007, 4.014, 2.838], [2.007, 8.028, 2.838], [-2.007, 4.014, 2.838], [0.0, 4.014, 4.257], [0.0, 8.028, 4.257], [-4.014, 4.014, 4.257], [-4.014, 8.028, 4.257], [0.0, 0.0, 4.257], [-0.049, 6.004, 5.678], [-3.976, 2.026, 5.69], [-4.051, 6.0, 5.69], [-3.963, 10.051, 5.678], [0.002, 2.006, 5.701], [2.008, 6.023, 6.993], [-1.988, 2.093, 7.138], [-6.038, 5.939, 7.14], [-1.946, 10.15, 7.125], [-2.067, 5.903, 7.125], [-2.008, 8.026, 8.317], [2.041, 8.044, 8.44], [1.974, 4.003, 8.44], [-5.88, 4.043, 8.718], [-2.149, 3.985, 8.718], [0.011, 7.472, 9.606], [-4.023, 8.588, 9.609], [-4.024, 11.435, 9.754], [0.008, 4.621, 9.754], [-4.018, 4.017, 10.895], [-0.0, 2.011, 11.064], [-6.388, 4.275, 11.225], [-1.644, 3.757, 11.222], [-2.009, 8.034, 11.288], [2.005, 6.018, 11.374], [-3.695, 9.823, 11.476], [-0.32, 6.239, 11.473], [-2.352, 5.61, 12.613], [-1.67, 10.452, 12.626], [3.856, 7.736, 12.787], [0.152, 4.313, 12.793], [-5.614, 5.824, 12.788], [-2.407, 2.213, 12.797], [0.401, 7.834, 12.952], [-4.409, 8.228, 12.96], [-4.014, 4.016, 14.336], [-3.776, 6.375, 14.39], [-0.234, 9.682, 14.395], [-2.004, 8.024, 14.373], [2.272, 8.43, 14.419], [0.003, 2.005, 14.376], [1.744, 3.615, 14.422], [2.005, 6.023, 14.397], [-2.389, 2.256, 15.874], [-4.417, 8.215, 15.909], [0.406, 7.845, 15.914], [-5.636, 5.776, 15.877], [3.801, 7.633, 16.024], [-2.216, 5.625, 15.994], [-1.801, 10.43, 15.996], [0.21, 4.409, 16.026], [-2.011, 8.027, 17.497], [-0.005, 2.006, 17.501], [2.004, 6.02, 17.51], [-4.016, 4.012, 17.492], [-0.374, 6.284, 17.506], [-6.396, 4.26, 17.516], [-1.632, 3.773, 17.517], [-3.64, 9.776, 17.506], [3.801, 7.632, 19.003], [-2.232, 5.636, 18.993], [-1.788, 10.426, 18.998], [0.207, 4.417, 19.01], [0.403, 7.822, 19.122], [-5.628, 5.804, 19.128], [-2.393, 2.232, 19.136], [-4.412, 8.241, 19.128], [-2.007, 8.031, 20.624], [0.002, 2.007, 20.627], [2.007, 6.025, 20.615], [-4.018, 4.018, 20.634], [2.27, 8.407, 20.627], [-3.768, 6.4, 20.615], [-0.241, 9.662, 20.614], [1.75, 3.639, 20.628], [-2.406, 2.226, 22.138], [-4.409, 8.242, 22.107], [0.394, 7.823, 22.104], [-5.624, 5.811, 22.14], [3.84, 7.623, 22.214], [-2.234, 5.618, 22.223], [-1.764, 10.422, 22.254], [0.176, 4.412, 22.216], [-2.014, 8.028, 23.724], [-0.023, 1.996, 23.744], [2.006, 6.027, 23.69], [-4.023, 4.005, 23.788], [-0.388, 6.291, 23.707], [-6.376, 4.253, 23.746], [-1.655, 3.776, 23.763], [-3.618, 9.769, 23.731]]}, "structure_relaxed_in_r2scan": {"lattice_angstrom": [[4.014, 8.028, 0.0], [-8.028, 4.014, 0.0], [4.054, 0.062, 41.097]], "species": ["Ga", "Ga", "Ga", "Ga", "Ga", "Ga", "Ga", "Ga", "Co", "Co", "Ga", "Ga", "Co", "Co", "Ga", "Ga", "Ga", "Ga", "Ga", "Ga", "Ga", "As", "As", "As", "As", "As", "Al", "Al", "Al", "Al", "Al", "As", "As", "As", "As", "As", "Al", "Al", "Al", "Al", "Al", "As", "As", "As", "As", "As", "Al", "Al", "Al", "Al", "Al", "As", "As", "As", "As", "As", "Al", "Al", "Al", "Al", "Al", "As", "As", "As", "As", "As", "Al", "Al", "Al", "Al", "Al", "As", "As", "As", "As", "As", "Al", "Al", "Al", "Al", "Al", "As", "As", "As", "As", "As", "Al", "Al", "Al", "Al", "Al", "As", "As", "As", "As", "As", "Al", "Al", "Al", "Al", "Ga", "Ga", "Co", "Co", "Ga", "Ga", "Co", "Co", "Ga", "Ga", "Ga", "Ga", "Ga", "Ga", "Ga", "Ga", "Ga", "Co", "Co", "Ga", "Co", "Ga", "Co", "Ga", "Ga", "Ga", "Ga", "Ga", "Ga", "Ga", "Ga", "Ga", "Ga", "Ga", "Ga", "Ga", "Co", "Co", "Co", "Co", "Ga", "Ga", "Ga", "Ga", "Ga", "Ga", "Ga", "Ga", "Ga", "Ga", "Ga", "Ga", "Co", "Co", "Co", "Co", "Ga", "Ga", "Ga", "Ga", "Ga", "Ga", "Ga", "Ga", "Ga", "Ga", "Ga", "Ga", "Co", "Co", "Co", "Co"], "cartesian_positions_angstrom": [[-6.37, 5.657, -15.917], [-0.248, 7.539, -15.904], [-3.885, 4.406, -15.874], [2.137, 6.31, -15.73], [-3.733, 7.806, -15.715], [-0.36, 4.03, -15.744], [-1.632, 1.625, -15.559], [-2.476, 10.322, -15.494], [-2.274, 3.63, -14.394], [-1.797, 8.281, -14.38], [-2.024, 5.951, -14.366], [0.01, 9.914, -14.297], [-4.352, 9.535, -14.132], [0.27, 2.219, -14.016], [-6.068, 7.96, -13.935], [3.5, 7.851, -13.864], [-6.045, 4.78, -13.385], [-0.717, 3.981, -12.646], [-3.767, 4.007, -12.599], [-3.392, 8.0, -12.608], [-0.576, 8.006, -12.471], [-4.044, 10.197, -11.587], [0.016, 1.898, -11.483], [0.0, 5.95, -11.331], [-3.955, 6.063, -11.226], [0.004, 10.019, -11.158], [2.088, 5.982, -10.025], [-2.12, 10.082, -9.996], [-6.07, 6.077, -9.965], [-1.926, 1.93, -9.941], [-1.951, 6.012, -9.81], [-6.052, 4.047, -8.548], [2.03, 7.963, -8.532], [2.018, 4.035, -8.52], [-2.023, 8.084, -8.508], [-1.976, 3.95, -8.498], [-4.026, 3.995, -7.126], [0.006, 8.045, -7.116], [4.016, 8.021, -7.092], [-4.014, 8.017, -7.085], [0.018, 4.022, -7.082], [0.002, 10.036, -5.68], [-4.015, 6.0, -5.685], [-4.012, 10.03, -5.67], [0.002, 2.005, -5.674], [-0.001, 6.037, -5.681], [2.007, 6.021, -4.257], [-2.007, 2.007, -4.257], [-2.007, 6.021, -4.257], [-2.007, 10.034, -4.257], [-6.021, 6.021, -4.257], [2.007, 8.028, -2.838], [-2.007, 4.014, -2.838], [-2.007, 8.028, -2.838], [-6.021, 4.014, -2.838], [2.007, 4.014, -2.838], [-4.014, 8.028, -1.419], [4.014, 8.028, -1.419], [0.0, 4.014, -1.419], [0.0, 8.028, -1.419], [-4.014, 4.014, -1.419], [-4.014, 10.034, 0.0], [0.0, 2.007, 0.0], [0.0, 6.021, 0.0], [-4.014, 2.007, 0.0], [-4.014, 6.021, 0.0], [-2.007, 6.021, 1.419], [-2.007, 10.034, 1.419], [-6.021, 6.021, 1.419], [2.007, 6.021, 1.419], [-2.007, 2.007, 1.419], [-2.007, 8.028, 2.838], [-6.021, 4.014, 2.838], [2.007, 4.014, 2.838], [2.007, 8.028, 2.838], [-2.007, 4.014, 2.838], [0.0, 4.014, 4.257], [0.0, 8.028, 4.257], [-4.014, 4.014, 4.257], [-4.014, 8.028, 4.257], [0.0, 0.0, 4.257], [-0.045, 6.005, 5.667], [-3.98, 2.026, 5.681], [-4.049, 6.002, 5.681], [-3.969, 10.051, 5.667], [-0.0, 2.007, 5.69], [2.007, 6.021, 7.008], [-1.987, 2.097, 7.141], [-6.041, 5.934, 7.141], [-1.955, 10.15, 7.12], [-2.06, 5.908, 7.12], [-2.01, 8.029, 8.3], [2.043, 8.054, 8.448], [1.968, 3.99, 8.45], [-5.868, 4.025, 8.695], [-2.164, 4.004, 8.696], [0.001, 7.472, 9.59], [-4.018, 8.587, 9.593], [-4.005, 11.422, 9.749], [-0.013, 4.641, 9.747], [-4.015, 4.019, 10.906], [-0.001, 2.011, 11.057], [-6.373, 4.269, 11.201], [-1.657, 3.767, 11.203], [-2.007, 8.032, 11.348], [2.006, 6.024, 11.427], [-3.691, 9.799, 11.466], [-0.324, 6.263, 11.465], [-2.349, 5.609, 12.616], [-1.668, 10.455, 12.619], [3.88, 7.728, 12.771], [0.135, 4.321, 12.77], [-5.607, 5.842, 12.751], [-2.421, 2.197, 12.755], [0.415, 7.836, 12.963], [-4.43, 8.226, 12.964], [-4.016, 4.018, 14.329], [-3.768, 6.374, 14.384], [-0.243, 9.689, 14.381], [-2.007, 8.033, 14.376], [2.287, 8.424, 14.388], [-0.0, 2.012, 14.365], [1.727, 3.626, 14.39], [2.007, 6.026, 14.414], [-2.387, 2.262, 15.857], [-4.437, 8.183, 15.933], [0.424, 7.887, 15.936], [-5.64, 5.778, 15.857], [3.813, 7.635, 16.006], [-2.198, 5.612, 15.971], [-1.818, 10.449, 15.967], [0.202, 4.413, 16.009], [-2.01, 8.03, 17.498], [-0.005, 2.008, 17.504], [2.007, 6.026, 17.551], [-4.015, 4.018, 17.491], [-0.373, 6.293, 17.497], [-6.392, 4.267, 17.514], [-1.635, 3.771, 17.523], [-3.641, 9.772, 17.504], [3.825, 7.629, 19.03], [-2.216, 5.634, 19.017], [-1.806, 10.439, 19.02], [0.183, 4.428, 19.037], [0.407, 7.852, 19.104], [-5.62, 5.824, 19.116], [-2.408, 2.212, 19.118], [-4.421, 8.21, 19.102], [-2.006, 8.031, 20.642], [0.004, 2.009, 20.613], [2.007, 6.026, 20.583], [-4.022, 4.021, 20.642], [2.278, 8.407, 20.65], [-3.766, 6.398, 20.638], [-0.251, 9.672, 20.622], [1.742, 3.645, 20.646], [-2.418, 2.213, 22.175], [-4.413, 8.232, 22.137], [0.395, 7.84, 22.129], [-5.614, 5.833, 22.182], [3.87, 7.607, 22.213], [-2.227, 5.604, 22.24], [-1.766, 10.427, 22.281], [0.158, 4.42, 22.226], [-2.003, 8.033, 23.741], [-0.034, 1.99, 23.781], [2.002, 6.034, 23.702], [-4.021, 3.972, 23.83], [-0.382, 6.308, 23.732], [-6.374, 4.266, 23.772], [-1.659, 3.762, 23.795], [-3.629, 9.751, 23.77]]}}, {"contact_face": "(100)", "contact_strains_percent": [2.7, -0.9], "area_angstrom2": 80.6, "formula": "Al39As40Co20Ga57", "electron_barrier_eV": 0.79, "hole_barrier_eV": 1.2, "interface_energy_J_per_m2": 1.07, "rough_electron_barriers_at_the_semiconductors_upper_and_lower_faces_from_the_field_in_its_middle_eV": [0.88, 0.7], "k_mesh": [4, 4, 1], "largest_force_eV_per_angstrom": 0.064, "relaxation_settled": true, "thickest_mixed_layer_angstrom": 0.1, "contact_atoms": 77, "contact_atoms_over_3.6_angstrom_from_the_semiconductors": 55, "structure_from_the_learned_potential": {"lattice_angstrom": [[4.014, 8.028, 0.0], [-8.028, 4.014, 0.0], [-1.978, 1.756, 37.568]], "species": ["Ga", "Ga", "Co", "Co", "Ga", "Ga", "Ga", "Ga", "Ga", "Ga", "Co", "Co", "Ga", "Ga", "Ga", "Ga", "Ga", "Co", "Ga", "Ga", "Ga", "Co", "Al", "Al", "Ga", "Al", "Al", "As", "As", "As", "As", "As", "Al", "Al", "Al", "Al", "Al", "As", "As", "As", "As", "As", "Al", "Al", "Al", "Al", "Al", "As", "As", "As", "As", "As", "Al", "Al", "Al", "Al", "Al", "As", "As", "As", "As", "As", "Al", "Al", "Al", "Al", "Al", "As", "As", "As", "As", "As", "Al", "Al", "Al", "Al", "Al", "As", "As", "As", "As", "As", "Al", "Al", "Al", "Al", "Al", "As", "As", "As", "As", "As", "Al", "Al", "Al", "Al", "Al", "As", "As", "As", "As", "As", "Ga", "Ga", "Co", "Ga", "Co", "Ga", "Ga", "Ga", "Ga", "Co", "Ga", "Co", "Ga", "Ga", "Ga", "Ga", "Co", "Co", "Ga", "Ga", "Ga", "Ga", "Co", "Co", "Ga", "Ga", "Ga", "Ga", "Ga", "Ga", "Ga", "Ga", "Ga", "Ga", "Ga", "Ga", "Co", "Co", "Co", "Co", "Ga", "Ga", "Ga", "Ga", "Ga", "Ga", "Ga", "Ga", "Ga", "Ga", "Ga", "Ga", "Co", "Co"], "cartesian_positions_angstrom": [[0.426, 2.634, -14.44], [-0.548, 5.564, -14.417], [-1.914, 3.454, -14.419], [-3.919, 9.554, -14.359], [-1.621, 8.65, -14.345], [-6.601, 3.564, -14.346], [-4.909, 5.821, -13.627], [-3.941, 2.707, -13.513], [1.105, 7.799, -13.43], [2.037, 4.971, -13.394], [-0.019, 4.106, -12.659], [-2.009, 10.139, -12.462], [-2.341, 4.884, -12.439], [-1.264, 2.034, -12.369], [-3.447, 8.137, -12.306], [-4.302, 11.002, -12.213], [-6.366, 7.054, -11.55], [-4.192, 6.043, -11.506], [-5.23, 4.005, -11.415], [-0.464, 8.834, -11.318], [0.151, 6.038, -11.272], [1.751, 8.055, -11.209], [-2.696, 10.002, -10.077], [-2.368, 6.085, -9.993], [-2.124, 2.038, -9.936], [2.655, 6.043, -9.914], [-5.212, 6.027, -9.459], [-2.008, 8.079, -8.576], [-2.023, 4.034, -8.573], [2.038, 8.02, -8.564], [-6.025, 3.927, -8.518], [1.987, 4.093, -8.483], [-0.016, 8.017, -7.153], [-4.005, 3.933, -7.085], [-3.988, 8.065, -7.076], [-8.003, 4.05, -7.099], [-0.031, 4.019, -7.102], [0.009, 9.978, -5.674], [-4.014, 6.003, -5.714], [-4.014, 10.071, -5.676], [0.001, 2.026, -5.686], [-0.013, 6.031, -5.706], [2.007, 6.021, -4.257], [-2.007, 2.007, -4.257], [-2.007, 6.021, -4.257], [-2.007, 10.034, -4.257], [-6.021, 6.021, -4.257], [2.007, 8.028, -2.838], [-2.007, 4.014, -2.838], [-2.007, 8.028, -2.838], [-6.021, 4.014, -2.838], [2.007, 4.014, -2.838], [-4.014, 8.028, -1.419], [4.014, 8.028, -1.419], [0.0, 4.014, -1.419], [0.0, 8.028, -1.419], [-4.014, 4.014, -1.419], [-4.014, 10.034, 0.0], [0.0, 2.007, 0.0], [0.0, 6.021, 0.0], [-4.014, 2.007, 0.0], [-4.014, 6.021, 0.0], [-2.007, 6.021, 1.419], [-2.007, 10.034, 1.419], [-6.021, 6.021, 1.419], [2.007, 6.021, 1.419], [-2.007, 2.007, 1.419], [-2.007, 8.028, 2.838], [-6.021, 4.014, 2.838], [2.007, 4.014, 2.838], [2.007, 8.028, 2.838], [-2.007, 4.014, 2.838], [0.0, 4.014, 4.257], [0.0, 8.028, 4.257], [-4.014, 4.014, 4.257], [-4.014, 8.028, 4.257], [0.0, 0.0, 4.257], [0.002, 6.014, 5.686], [-3.999, 2.018, 5.68], [-4.014, 6.016, 5.694], [-4.036, 10.038, 5.688], [0.008, 2.002, 5.683], [-2.01, 10.098, 7.063], [-2.001, 5.994, 7.101], [-6.021, 6.014, 7.109], [-1.99, 1.973, 7.103], [1.989, 6.027, 7.125], [-1.937, 8.08, 8.421], [-2.0, 3.96, 8.532], [-6.018, 8.016, 8.551], [-6.097, 4.035, 8.572], [1.997, 8.016, 8.584], [-3.917, 8.093, 9.809], [-4.062, 3.939, 9.909], [-0.032, 8.048, 9.966], [0.012, 4.002, 9.977], [3.956, 8.001, 10.07], [-3.534, 6.018, 11.04], [-0.118, 6.036, 11.385], [-3.789, 9.945, 11.432], [-0.395, 10.034, 11.503], [-0.441, 2.036, 11.515], [-2.486, 3.442, 12.529], [2.086, 5.61, 12.576], [3.832, 7.921, 12.726], [1.559, 8.51, 12.807], [-1.989, 5.772, 12.841], [-4.718, 6.666, 12.923], [-2.272, 10.782, 13.634], [0.724, 1.866, 13.778], [-1.404, 7.826, 13.828], [0.008, 9.878, 13.892], [-0.306, 4.68, 14.014], [-6.052, 7.925, 14.211], [-3.953, 8.659, 14.85], [-3.059, 5.51, 14.853], [3.109, 7.49, 14.879], [-1.959, 2.47, 15.006], [-1.894, 9.276, 15.787], [0.09, 3.189, 15.907], [-4.558, 3.289, 15.77], [0.43, 8.432, 15.806], [-5.598, 6.417, 15.947], [1.482, 5.325, 15.95], [2.107, 7.279, 17.033], [-3.914, 5.215, 17.023], [-2.524, 7.302, 16.978], [-0.5, 1.251, 17.053], [-3.549, 10.443, 17.03], [-1.578, 4.428, 17.025], [-0.959, 9.568, 17.94], [0.962, 3.534, 18.033], [0.021, 6.582, 17.948], [-5.971, 4.522, 17.981], [1.646, 8.672, 18.926], [-4.364, 6.722, 18.882], [-3.411, 3.801, 18.902], [2.624, 5.804, 18.899], [-2.03, 5.896, 18.912], [-4.023, 11.862, 18.938], [-0.014, 9.877, 20.074], [-6.027, 7.89, 20.088], [-1.4, 7.823, 20.115], [0.619, 1.768, 20.1], [-2.36, 10.686, 20.109], [-0.353, 4.741, 20.118], [-3.986, 8.568, 21.085], [-1.956, 2.546, 20.988], [-2.986, 5.552, 21.022], [3.067, 7.569, 21.072], [0.467, 8.452, 21.984], [-5.556, 6.369, 21.924], [-4.501, 3.263, 21.983], [1.478, 5.362, 21.963], [-1.907, 9.271, 22.0], [0.099, 3.215, 21.931]]}, "structure_relaxed_in_r2scan": {"lattice_angstrom": [[4.014, 8.028, 0.0], [-8.028, 4.014, 0.0], [-1.994, 1.775, 37.597]], "species": ["Ga", "Ga", "Co", "Co", "Ga", "Ga", "Ga", "Ga", "Ga", "Ga", "Co", "Co", "Ga", "Ga", "Ga", "Ga", "Ga", "Co", "Ga", "Ga", "Ga", "Co", "Al", "Al", "Ga", "Al", "Al", "As", "As", "As", "As", "As", "Al", "Al", "Al", "Al", "Al", "As", "As", "As", "As", "As", "Al", "Al", "Al", "Al", "Al", "As", "As", "As", "As", "As", "Al", "Al", "Al", "Al", "Al", "As", "As", "As", "As", "As", "Al", "Al", "Al", "Al", "Al", "As", "As", "As", "As", "As", "Al", "Al", "Al", "Al", "Al", "As", "As", "As", "As", "As", "Al", "Al", "Al", "Al", "Al", "As", "As", "As", "As", "As", "Al", "Al", "Al", "Al", "Al", "As", "As", "As", "As", "As", "Ga", "Ga", "Co", "Ga", "Co", "Ga", "Ga", "Ga", "Ga", "Co", "Ga", "Co", "Ga", "Ga", "Ga", "Ga", "Co", "Co", "Ga", "Ga", "Ga", "Ga", "Co", "Co", "Ga", "Ga", "Ga", "Ga", "Ga", "Ga", "Ga", "Ga", "Ga", "Ga", "Ga", "Ga", "Co", "Co", "Co", "Co", "Ga", "Ga", "Ga", "Ga", "Ga", "Ga", "Ga", "Ga", "Ga", "Ga", "Ga", "Ga", "Co", "Co"], "cartesian_positions_angstrom": [[0.436, 2.598, -14.448], [-0.552, 5.532, -14.429], [-1.907, 3.423, -14.424], [-3.916, 9.539, -14.359], [-1.632, 8.62, -14.338], [-6.601, 3.563, -14.343], [-4.846, 5.864, -13.646], [-3.928, 2.672, -13.531], [1.109, 7.743, -13.447], [2.043, 4.937, -13.397], [-0.019, 4.087, -12.668], [-2.0, 10.124, -12.447], [-2.336, 4.849, -12.44], [-1.191, 1.98, -12.37], [-3.473, 8.129, -12.284], [-4.288, 11.06, -12.254], [-6.393, 6.992, -11.584], [-4.193, 6.022, -11.489], [-5.196, 3.994, -11.457], [-0.459, 8.793, -11.332], [0.118, 6.002, -11.226], [1.744, 8.032, -11.204], [-2.672, 10.013, -10.068], [-2.32, 6.119, -10.015], [-2.075, 2.061, -9.974], [2.677, 6.084, -9.913], [-5.21, 6.046, -9.461], [-2.031, 8.094, -8.53], [-2.027, 4.054, -8.564], [2.024, 8.049, -8.544], [-6.032, 3.953, -8.5], [2.009, 4.12, -8.48], [-0.019, 8.02, -7.15], [-4.002, 3.937, -7.089], [-3.996, 8.079, -7.051], [-8.014, 4.064, -7.096], [-0.028, 4.028, -7.108], [0.008, 9.987, -5.666], [-4.014, 6.003, -5.696], [-4.017, 10.086, -5.657], [0.0, 2.038, -5.673], [-0.011, 6.034, -5.692], [2.007, 6.021, -4.257], [-2.007, 2.007, -4.257], [-2.007, 6.021, -4.257], [-2.007, 10.034, -4.257], [-6.021, 6.021, -4.257], [2.007, 8.028, -2.838], [-2.007, 4.014, -2.838], [-2.007, 8.028, -2.838], [-6.021, 4.014, -2.838], [2.007, 4.014, -2.838], [-4.014, 8.028, -1.419], [4.014, 8.028, -1.419], [0.0, 4.014, -1.419], [0.0, 8.028, -1.419], [-4.014, 4.014, -1.419], [-4.014, 10.034, 0.0], [0.0, 2.007, 0.0], [0.0, 6.021, 0.0], [-4.014, 2.007, 0.0], [-4.014, 6.021, 0.0], [-2.007, 6.021, 1.419], [-2.007, 10.034, 1.419], [-6.021, 6.021, 1.419], [2.007, 6.021, 1.419], [-2.007, 2.007, 1.419], [-2.007, 8.028, 2.838], [-6.021, 4.014, 2.838], [2.007, 4.014, 2.838], [2.007, 8.028, 2.838], [-2.007, 4.014, 2.838], [0.0, 4.014, 4.257], [0.0, 8.028, 4.257], [-4.014, 4.014, 4.257], [-4.014, 8.028, 4.257], [0.0, 0.0, 4.257], [0.013, 6.016, 5.68], [-3.988, 2.018, 5.668], [-4.008, 6.017, 5.684], [-4.028, 10.04, 5.677], [0.021, 2.003, 5.678], [-1.998, 10.104, 7.057], [-1.992, 5.999, 7.099], [-6.006, 6.019, 7.118], [-1.979, 1.976, 7.105], [2.002, 6.026, 7.132], [-1.919, 8.089, 8.402], [-1.985, 3.967, 8.519], [-5.993, 8.024, 8.55], [-6.078, 4.035, 8.566], [2.022, 8.02, 8.578], [-3.884, 8.117, 9.81], [-4.035, 3.956, 9.915], [-0.015, 8.06, 9.961], [0.025, 3.992, 9.975], [3.98, 7.994, 10.084], [-3.546, 6.044, 11.025], [-0.105, 6.041, 11.358], [-3.76, 9.948, 11.448], [-0.414, 10.044, 11.483], [-0.45, 2.047, 11.509], [-2.489, 3.424, 12.506], [2.097, 5.567, 12.535], [3.819, 7.934, 12.717], [1.517, 8.417, 12.838], [-1.971, 5.76, 12.805], [-4.774, 6.654, 12.882], [-2.243, 10.896, 13.633], [0.738, 1.88, 13.745], [-1.44, 7.834, 13.761], [0.011, 9.863, 13.893], [-0.304, 4.65, 13.975], [-6.045, 7.926, 14.22], [-3.952, 8.635, 14.852], [-3.051, 5.522, 14.806], [3.106, 7.434, 14.858], [-1.943, 2.463, 14.978], [-1.901, 9.28, 15.772], [0.088, 3.184, 15.895], [-4.559, 3.296, 15.739], [0.407, 8.4, 15.775], [-5.606, 6.451, 15.972], [1.473, 5.287, 15.975], [2.074, 7.265, 17.016], [-3.924, 5.207, 16.989], [-2.537, 7.303, 16.96], [-0.507, 1.228, 17.031], [-3.56, 10.429, 17.033], [-1.585, 4.44, 16.996], [-0.969, 9.572, 17.934], [0.872, 3.498, 18.065], [0.002, 6.583, 17.961], [-5.978, 4.513, 17.984], [1.639, 8.677, 18.92], [-4.371, 6.746, 18.865], [-3.419, 3.795, 18.889], [2.629, 5.777, 18.882], [-2.057, 5.885, 18.916], [-4.047, 11.858, 18.948], [-0.031, 9.872, 20.073], [-6.054, 7.876, 20.088], [-1.4, 7.796, 20.148], [0.627, 1.745, 20.124], [-2.371, 10.71, 20.138], [-0.368, 4.774, 20.157], [-4.016, 8.555, 21.105], [-1.961, 2.545, 21.0], [-3.023, 5.529, 21.029], [3.07, 7.576, 21.099], [0.454, 8.433, 21.983], [-5.573, 6.354, 21.944], [-4.502, 3.248, 22.0], [1.449, 5.387, 21.958], [-1.941, 9.265, 22.018], [0.099, 3.206, 21.96]]}}], "notes_on_the_results": {"notes": ["the search could add or remove atoms at the chemical potentials given, as if from a reservoir, and the interface energy includes what that gained; had the two crystals been their only source, with pure elements left over, the same cells would give 1.10 J/m², or less if those elements reacted in turn"]}, "run_times": ["structure search with the learned potential PET-MAD, 2 runs (156 to 172 atoms): 608 to 634 s each on 16 vCPUs (AMD EPYC).", "r²SCAN relaxation in our DFT code, 2 runs (156 to 172 atoms): 201 to 365 s each on 16 vCPUs (AMD EPYC).", "r²SCAN single point in our DFT code (172 atoms): 906 s on 60 vCPUs (AMD EPYC).", "r²SCAN single point in our DFT code (156 atoms): 167 s on 60 vCPUs (AMD EPYC)."]}